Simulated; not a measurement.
{"formula": "LaYPd4Sn2", "space_group": "P-6m2", "property": "electric field gradients and quadrupole couplings", "method": {"name": "r²SCAN", "program": "our DFT code", "known_error": "In our tests on 74 crystals, 83 quadrupole couplings of various elements lay typically 10% from the measured ones, and within 25% four times in five, though small ones can be far off."}, "notes": ["The gradients are for atoms at rest. Vzz is the tensor's principal value of largest size. A coupling is the size of eQVzz/h, for the isotope's tabulated quadrupole moment Q (Stone, IAEA, INDC(NDS)-0833, 2021). A site's number counts its element's sites in the structure's order.", "Spin–orbit coupling is left out, which can move the gradients at and beside Sn. In our tests it moved some heavy elements' by next to nothing, and Bi's in Bi₂Se₃ by over half."], "caution": "Some of these results are doubtful; see the notes after them.", "structure": {"cell": {"a": 4.613, "c": 9.151}, "sites": [["La", "1a", 0, 0, 0], ["Y", "1d", "1/3", "2/3", 0.5], ["Pd", "2g", 0, 0, 0.338], ["Pd", "2h", "1/3", "2/3", 0.1773], ["Sn", "2i", "2/3", "1/3", 0.2668]], "relaxed_in": "r²SCAN", "starting_structure": "a calculated one from the Open Quantum Materials Database"}, "values": {"sites": {"La": {"Vzz_1e21_V_per_m2": -6.61, "asymmetry": 0.0, "Vzz_axis": "along c (towards a neighbouring Pd)", "isotope": "139La", "quadrupole_coupling_size_MHz": 32.9, "highest_NQR_line_MHz": 7.06}, "Y": {"Vzz_1e21_V_per_m2": -3.75, "asymmetry": 0.0}, "Pd1": {"Vzz_1e21_V_per_m2": 3.14, "asymmetry": 0.0, "isotope": "105Pd", "quadrupole_coupling_size_MHz": 50.0, "highest_NQR_line_MHz": 15.0}, "Pd2": {"Vzz_1e21_V_per_m2": 4.23, "asymmetry": 0.0, "isotope": "105Pd", "quadrupole_coupling_size_MHz": 67.4, "highest_NQR_line_MHz": 20.2}, "Sn": {"Vzz_1e21_V_per_m2": 14.2, "asymmetry": 0.0}}}, "ground_state": {"method": "r²SCAN", "program": "our DFT code", "energy_above_hull_meV_per_atom": 19, "magnetic_order": "none"}, "notes_on_the_results": {"notes": ["The gradient at Pd1 and Pd2 is what is left of large parts that cancel. In our repeats of gradients over 0.3 × 10²¹ V/m² that passed our other checks, our DFT code's and VASP's sizes differed by over a quarter at 3 of 36 sites of Pd and 12 of 55 of Pt.", "At Y, Pd1, Pd2 and Sn, a coarser mesh of k-points may change the gradient by up to a quarter, or by 0.04 × 10²¹ V/m² where it is small."]}, "run_times": {"this_property": ["Our DFT code, r²SCAN single point with electric field gradients (8 atoms, 2,916 k-points): 23 s on 16 vCPUs (AMD EPYC).", "Our DFT code, r²SCAN single point with electric field gradients (8 atoms, 1,372 k-points): 33 s on 4 vCPUs (AMD EPYC).", "Together these used 8.3 vCPU-minutes."]}}